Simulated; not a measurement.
{"formula": "MoSe2", "space_group": "P6_3/mmc", "property": "relaxed structure and ground state", "method": {"name": "PBE+U (U = 4.38 eV on Mo)", "program": "dft", "in_general": "The crystal is relaxed with density functional theory in a plane-wave PAW code, using PBE+U, with spin. That is PBE, a GGA functional, with Dudarev's U of 2.4 eV on V, 2.8 eV on Cr, 3.9 eV on Mn, 3.5 eV on Fe, 3.32 eV on Co, 6.2 eV on Ni, 4.38 eV on Mo and 6.2 eV on W. DFT starts from a learned potential's guess (PET-MAD or PET-OMat) where that lies near the starting structure, and from the starting structure too where the guess goes far. A few collinear magnetic orders are tried wherever a moment survives, and the relaxation keeps the starting symmetry unless such an order, or an order of the orbitals, lowers it. All this is at 0 K, for perfectly ordered crystals, without zero-point energy, spin–orbit coupling or long-range dispersion forces. Each U acts on the metal's d orbitals, made orthogonal to its neighbours' orbitals. The values are those that Wang et al. use (2021, Sci. Rep. 11, 15496), but we refitted V's, Cr's and Fe's to measured enthalpies, since theirs act on other orbitals and are too strong on these. With a U the d electrons can settle in several states, so the DFT code searches for the lowest within the cell. Where its orbitals have less symmetry than the crystal, the atoms are free to follow."}, "structure": {"cell": {"a": 3.322, "c": 15.052}, "sites": [["Mo", "2c", "1/3", "2/3", 0.25], ["Se", "4f", "1/3", "2/3", 0.6393]], "relaxed_in": "PBE+U (U = 4.38 eV on Mo)", "starting_structure": "a calculated one from the Materials Project", "before_relaxation": {"space_group": "P6_3/mmc", "cell": {"a": 3.322, "c": 13.543}, "sites": [["Mo", "2c", "1/3", "2/3", 0.25], ["Se", "4f", "1/3", "2/3", 0.6278]]}}, "values": {"volume_Å3_per_atom": 23.98, "density_g_per_cm3": 5.86, "band_gap_eV": 1.19, "least_direct_gap_eV": 1.19, "magnetic_order": "none"}, "measured": ["Measured at an unlisted temperature: a = 3.288 Å and c = 12.900 Å (James and Lavik, Acta Crystallographica 16, 1183, 1963; COD 2310945). The relaxed volume is 19.1% larger. Only the cell is compared, since that entry's coordinates are uncertain."], "notes_on_the_results": {"notes": ["Relaxed MoSe₂: space group P6_3/mmc, 6 atoms in the primitive cell, 23.98 Å³ per atom, 5.86 g/cm³", "Neighbours: Mo has 6 Se at 2.54 Å and 6 Mo at 3.32 Å [MoSe₆ trigonal prism]. Se has 3 Mo at 2.54 Å.", "The strongest bonds, judged by their lengths, form layers, and the shortest contact between those is Se–Se at 4.61 Å.", "Formation energy: not given, since in PBE+U it is measured from an energy of Mo fitted to oxides and halides, which may not hold here. In our tests in r²SCAN+U such fitted energies put FeS₂, MoS₂, VN, WC and NiAl 0.3 to 0.6 eV per atom above their measured enthalpies.", "Energy above competing phases: not given, for the same reason.", "Magnetism: no moments survive from a start with parallel spins.", "Occupations of the d shells' natural orbitals, out of 1 for each spin, with U = 4.38 eV on Mo: Mo, 0.61, 0.53 × 2, 0.48 × 2 in both spins.", "Band gap (PBE+U): 1.19 eV, direct, at K."], "on_the_method": {"caveats": ["Formation energy: not given, since in PBE+U it is measured from an energy of Mo fitted to oxides and halides, which may not hold here. In our tests in r²SCAN+U such fitted energies put FeS₂, MoS₂, VN, WC and NiAl 0.3 to 0.6 eV per atom above their measured enthalpies."]}}, "run_times": {"this_calculation": ["PBE+U single point (6 atoms, 98 k-points, spin-polarised): 11 s on 4 vCPUs (Intel Xeon).", "PBE+U relaxation, 3 runs (6 atoms): from 8 s (98 k-points, 2 steps) to 52 s (98 k-points, 16 steps) on 4 vCPUs (Intel Xeon), summing to 86 s.", "PBE+U single point with band energies, 2 runs (6 atoms, 363 k-points): 9 s (bands at 5 k-points) and 14 s (bands at 63 k-points) on 4 vCPUs (Intel Xeon).", "Together these used 8.0 vCPU-minutes."]}}